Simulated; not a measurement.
{"formula": "Zn2Ga2Bi", "space_group": "I4/mmm", "property": "electric field gradients and quadrupole couplings", "method": {"name": "r²SCAN", "program": "dft", "known_error": "In our tests on 74 crystals, 83 quadrupole couplings of various elements lay typically 10% from the measured ones, and within 25% four times in five, though small ones can be far off."}, "notes": ["The gradients are for atoms at rest. Vzz is the tensor's principal value of largest size. A coupling is the size of eQVzz/h, for the isotope's tabulated quadrupole moment Q (Stone, IAEA, INDC(NDS)-0833, 2021, and for Bi arXiv:2503.19488). The gradients are calculated with harder PAW data than usual, which can change the gradients at elements other than Bi by about a tenth.", "Spin–orbit coupling is left out, which can move the gradients at and beside Bi. In our tests it moved some heavy elements' by next to nothing, and Bi's in Bi₂Se₃ by over half."], "caution": "Some of these results are doubtful; see the notes after them.", "values": {"sites": {"Zn": {"Vzz_1e21_V_per_m2": -3.62, "asymmetry": 0.0, "isotope": "67Zn", "quadrupole_coupling_size_MHz": 10.7, "highest_NQR_line_MHz": 3.2}, "Ga": {"Vzz_1e21_V_per_m2": 1.11, "asymmetry": 0.0, "isotope": "69Ga", "quadrupole_coupling_size_MHz": 4.58, "highest_NQR_line_MHz": 2.29}, "Bi": {"Vzz_1e21_V_per_m2": -12.4, "asymmetry": 0.0, "Vzz_axis": "along c", "isotope": "209Bi", "quadrupole_coupling_size_MHz": 126, "highest_NQR_line_MHz": 21.0}}}, "structure": {"cell": {"a": 4.066, "c": 11.801}, "sites": [["Zn", "4e", 0, 0, 0.3946], ["Ga", "4d", 0, 0.5, 0.25], ["Bi", "2a", 0, 0, 0]], "relaxed_in": "r²SCAN", "starting_structure": "a calculated one from the Alexandria database"}, "ground_state": {"method": "r²SCAN", "program": "dft", "energy_above_hull_meV_per_atom": 137, "magnetic_order": "none"}, "notes_on_the_results": {"notes": ["By Löwdin's projections, Bi's p orbital along the axis of Vzz holds 1.05 electrons, and the two across it 1.17 each on average. These counts move charge from anions to cations, so they compare only between sites with like neighbours, and to about 0.03 electron. In our tests an imbalance of under 0.2 electron followed the gradient poorly.", "At Zn and Ga, a coarser mesh of k-points may change the gradient by up to a quarter, or by 0.04 × 10²¹ V/m² where it is small."]}, "run_times": {"this_property": ["r²SCAN single point with electric field gradients, 2 runs (5 atoms, 800 eV cutoff): 25 s (1,944 k-points) and 47 s (4,000 k-points) on 4 vCPUs (AMD EPYC).", "r²SCAN single point (5 atoms, 864 k-points): 7 s on 4 vCPUs (AMD EPYC).", "Together these used 5.3 vCPU-minutes."]}}